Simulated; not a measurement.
{"formula": "CaPd7Sb2", "space_group": "I4/mmm", "property": "orbital make-up of the electronic states", "method": {"name": "r²SCAN, with Löwdin's projections of the states", "program": "our DFT code", "known_error": "In our tests on 61 crystals, our DFT code and VASP agreed within 0.05 eV on a centre and 1 point on a share nine times in ten, but another choice of orbitals often changes a share by 10 to 60% of itself, and typically moves a centre by 0.1 eV, or by 0.3 for an early metal's d and 0.7 for a metal's p."}, "notes": ["Our DFT code projects the states on free atoms' orbitals, made orthogonal by Löwdin's method, and our own script averages over energy, so counts and shares are approximate.", "A shell's centre is the mean energy of the middle 80% of its filled states, over all its element's atoms, and its marks are the means around their 10% and 90% points. Its count includes its share of the bonds, so a formally empty shell has one too.", "Energies are from the Fermi level, and states are counted down to −12 eV, or −17 for Sb 5s and Sb 5p. A shell may have gaps between its marks, so its centre is a mean and needn't be a level. Weight in a distant band can pull a mark far out, and the centre too.", "Densities of states are of both spins, and are converged to about 5%, except beside narrow peaks and in dips. Those at the Fermi level are averaged over about 0.1 eV, so beside a steep edge they take in its tail.", "The rest of the states lies in shells that aren't named, such as most elements' outer s, or in no orbital, as between the atoms. Most metals' empty p shells aren't projected on, so their neighbours' counts and shares take in part of that weight.", "The empty d shell of Ca is projected on for the shares, and not for the counts.", "The d shell of Ca is wide enough to take in part of the neighbours' states, so its weight at the Fermi level can be too high.", "These states are calculated without spin–orbit coupling, which would split Sb 5p."], "values": {"filled_shells": {"Pd 4d": {"electrons_per_atom": 9.4, "centre_eV": -2.97, "lower_mark_eV": -4.7, "upper_mark_eV": -1.6}, "Sb 5s": {"electrons_per_atom": 1.6, "centre_eV": -10.31, "lower_mark_eV": -11.3, "upper_mark_eV": -3.5}, "Sb 5p": {"electrons_per_atom": 3.3, "centre_eV": -4.31, "lower_mark_eV": -5.9, "upper_mark_eV": -0.9}}, "states_at_the_fermi_level_per_eV_per_atom": 0.34, "mean_states_per_eV_per_atom_in_ranges_from_the_fermi_level": {"−1.5 to 0 eV": 0.5, "−0.3 to 0 eV": 0.24, "0 to 0.3 eV": 0.39, "0 to 1.5 eV": 0.33}, "shares_at_the_fermi_level_percent": {"Pd 4d": 40, "Sb 5p": 27, "Ca 3d": 6, "Sb 5s": 3, "the rest": 25}, "states_at_the_fermi_level_per_eV_per_atom_of_its_element": {"Ca 3d": 0.19, "Pd 4d": 0.19, "Sb 5s": 0.052, "Sb 5p": 0.46}}, "structure": {"cell": {"a": 4.088, "c": 22.022}, "sites": [["Ca", "2a", 0, 0, 0], ["Pd", "2b", 0, 0, 0.5], ["Pd", "4d", 0, 0.5, 0.25], ["Pd", "8g", 0, 0.5, 0.0952], ["Sb", "4e", 0, 0, 0.3301]], "relaxed_in": "r²SCAN", "starting_structure": "a calculated one from the Alexandria database"}, "ground_state": {"method": "r²SCAN", "program": "our DFT code", "energy_above_hull_meV_per_atom": 79, "magnetic_order": "none"}, "notes_on_the_results": {"notes": ["Within 1.5 eV of the Fermi level the density of states, per eV and atom and averaged over about 0.1 eV, is highest (0.94) at the lower end of that range. Within 1.5 eV of the Fermi level it is lowest (0.22) at −0.20 eV."]}, "run_times": {"this_property": ["Our DFT code, r²SCAN single point with density of states, 2 runs (10 atoms, 9×9×9 k-mesh, 16×16×16 k-mesh for the density of states): 29 to 32 s each on 16 vCPUs (AMD EPYC).", "Of these, the runs added for the analysis of the shells (methods run: r²SCAN) used 8.5 vCPU-minutes.", "Of these, the runs added for the analysis of the Fermi level (methods run: r²SCAN) used 7.7 vCPU-minutes.", "A calculation may also rest on runs that weren't added for it."]}}